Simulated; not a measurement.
{"formula": "Cs3RbK2As2", "space_group": "P3m1", "property": "band gap", "method": {"name": "HSE06, without phonons or spin–orbit coupling, but for the values that name the coupling", "program": "dft", "known_error": "In our tests on 27 semiconductors to which it gave under 1 eV, HSE06 missed the measured gap by 0.2 eV on average."}, "values": {"band_gap_eV": 0.63, "gap_type": "indirect", "valence_top_at": "M", "conduction_bottom_at": "Γ", "least_direct_gap_eV": 0.82, "least_direct_gap_at": "Γ", "band_gap_with_spin_orbit_eV": 0.63}, "structure": {"cell": {"a": 5.871, "c": 11.281}, "sites": [["Cs", "1a", 0, 0, 0], ["Cs", "1a", 0, 0, 0.3325], ["Cs", "1b", "1/3", "2/3", 0.5037], ["Rb", "1b", "1/3", "2/3", 0.8351], ["K", "1c", "2/3", "1/3", 0.1609], ["K", "1c", "2/3", "1/3", 0.6717], ["As", "1a", 0, 0, 0.6713], ["As", "1b", "1/3", "2/3", 0.1632]], "relaxed_in": "r²SCAN+rVV10", "starting_structure": "a calculated one from the Open Quantum Materials Database"}, "ground_state": {"method": "r²SCAN+rVV10", "program": "dft", "energy_above_hull_meV_per_atom": 3, "band_gap_eV": 0.35, "magnetic_order": "none"}, "notes_on_the_results": {"notes": ["Spin–orbit coupling doesn't change the gap in r²SCAN on this structure, and so is taken not to change HSE06's."]}, "run_times": {"this_property": ["HSE06 single point with band energies (8 atoms, 75 k-points, bands at 5 k-points): 45 s on 16 vCPUs (Intel Xeon).", "r²SCAN single point, 2 runs (8 atoms): 7 s (36 k-points) and 17 s (196 k-points) on 4 vCPUs (Intel Xeon).", "r²SCAN single point with band energies (8 atoms, 81 k-points, bands at 77 k-points): 11 s on 16 vCPUs (Intel Xeon).", "r²SCAN single point with band energies (8 atoms, 81 k-points, bands at 26 k-points): 19 s on 4 vCPUs (Intel Xeon).", "r²SCAN+SOC single point with band energies (8 atoms, 75 k-points, with a search for the band edges over many further k-points): 38 s on 16 vCPUs (Intel Xeon).", "Together these used 28 vCPU-minutes.", "Of these, the runs added for a study of the band edges with spin–orbit coupling (methods run: r²SCAN, r²SCAN+SOC) used 16 vCPU-minutes.", "A calculation may also rest on runs that weren't added for it."]}}